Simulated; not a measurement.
{"formula": "Tl2Ag2MnO6", "space_group": "C2/m", "property": "refractive index and optical absorption", "method": {"name": "r²SCAN by independent particles, moved to HSE06's gap, without excitons, local fields, phonons or spin–orbit coupling", "program": "dft", "known_error": "We have no test on magnets, and in our tests on 54 other crystals with direct gaps over 1.2 eV, it missed the refractive index measured below the gap by 3% on average."}, "notes": ["HSE06 can hold up moments and open a false gap in a compound that is really a metal, as many with one d electron or a mixed valence are.", "The onsets share the error of HSE06's gap. In our tests on 44 magnetic insulators of 3d metals, HSE06 missed the measured gap, mostly an edge of absorption, by 0.7 eV on average, and was usually too wide.", "The remaining notes are on the crystal's structure and ground state.", "r²SCAN can choose the wrong magnetic order, or give one to a crystal that really has none."], "caution": "Some of these results are doubtful; see the notes after them.", "structure": {"cell": {"a": 5.652, "b": 9.726, "c": 6.146, "beta": 92.02}, "sites": [["Tl", "4g", 0, 0.3364, 0], ["Ag", "4h", 0, 0.1499, 0.5], ["Mn", "2a", 0, 0, 0], ["O", "4i", 0.2904, 0, 0.163], ["O", "8j", 0.1267, 0.1452, 0.8242]], "relaxed_in": "r²SCAN", "starting_structure": "a calculated one from the Alexandria database"}, "values": {"refractive_index_at_long_wavelengths": 2.42, "electronic_permittivity": 5.84, "refractive_index_at_589_nm": 2.67, "refractive_index_at_589_nm_by_polarisation": {"at 19° from c": 2.49, "along b": 2.71, "at 17° from a": 2.8}, "birefringence_at_long_wavelengths": 0.201, "birefringence_at_589_nm": 0.308, "abbe_number": null, "onset_of_direct_absorption_at_1_per_μm_eV": 2.21, "onset_above_band_gap_eV": 0.99, "onset_of_direct_absorption_at_10_per_μm_eV": 2.9, "direct_absorption_at_589_nm_per_μm": 0.87, "efficiency_of_an_ideal_solar_cell_0.5_μm_thick_by_direct_absorption_percent": 16.7}, "ground_state": {"method": "r²SCAN", "program": "dft", "energy_above_hull_meV_per_atom": 73, "magnetic_order": "antiferromagnetic"}, "notes_on_the_results": {"notes": ["Every transition is moved up by 0.83 eV, which makes the least direct gap 1.31 eV, as in HSE06. The band gap in HSE06 is 1.22 eV, and without phonons nothing is absorbed between the two.", "The transition across r²SCAN's least direct gap is weak: its Kane energy 2|p|²/m is 0.06 eV, as a mean over polarisations. The first transition at that point whose mean Kane energy is 1 eV or more lies 1.92 eV higher.", "Direct absorption that is under 1 per μm, but can still matter in a thick piece, begins at the least direct gap of 1.31 eV.", "Some polarisation reaches 1 per μm at 1.34 eV, but from 1.62 to 2.03 eV none does, and only at 2.26 eV do they all. The first polarisation lies along b and the last at 21° from b, 20° apart. In between, the strongest absorption falls back to 0.73 per μm, at 1.87 eV.", "Up to 8 eV, the mean ε₂, smoothed by 0.1 eV, has peaks of 6.4 at 4.1 eV and 5.7 at 6.3 eV.", "Light of 589 nm lies above the direct gap, so the index there is the real part of a complex one, which we haven't tested and which can change fast with the wavelength. The mean index rises by 0.2485 from 656 to 486 nm, for an Abbe number of 6.7, which doesn't count, since the crystal absorbs at or near those wavelengths.", "Sunlight (AM1.5G) offers 39.1 mA/cm² above the band gap of 1.22 eV, of which a film 500 nm thick on a mirror, with no reflection at its front, absorbs 20.0 by direct transitions. With only the radiative loss of a perfect absorber with that gap, a film's efficiency would be 16.7%. That is as uncertain as the absorption near the edge.", "The shift exceeds the gap that it corrects, so the strength of the absorption near the edge is uncertain. Where that absorption is strong, the index is uncertain too, even at long wavelengths. In a magnet one shift for all transitions is crude, and those within an ion's own shell, which colour many such crystals, are missing. Its magnetic order, with its orbitals, has less symmetry than the given structure, and so adds to any difference between polarisations. Domains, or warmth, would average that part out. If p, d or f levels of Tl form a band edge, spin–orbit coupling mixes them, which can brighten a weak or forbidden transition, though not one that parity forbids, and can shrink the spread between polarisations.", "A weaker band lies below the main absorption, and the onset at 1 per μm may be either's.", "The remaining notes are on the crystal's structure and ground state.", "A non-collinear magnetic order, of which none was calculated, is likely to be lower.", "Without a U, the gap in r²SCAN of a compound with moments on an open d shell can be several times too narrow."]}, "run_times": {"this_property": ["HSE06 single point with band energies (22 atoms, 24 k-points, bands at 5 k-points, spin-polarised): 65 s on 16 vCPUs (Intel Xeon).", "r²SCAN single point with independent-particle optics (22 atoms, 120 k-points, 60-point k-mesh for the optics, 196 bands, k·p interpolation between the k-points, spin-polarised): 1.8 min on 16 vCPUs (Intel Xeon).", "r²SCAN single point with independent-particle optics (22 atoms, 120 k-points, 1 k-point for the optics, 36 empty bands, spin-polarised): 1.7 min on 16 vCPUs (Intel Xeon).", "Together these used 74 vCPU-minutes."]}}